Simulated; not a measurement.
{"formula": "NaBiF6", "space_group": "R-3", "property": "relaxed structure and formation energy", "method": {"name": "r²SCAN", "program": "dft", "known_error": "On oxides and halides in our tests, it missed measured formation enthalpies by 0.07 eV per atom and volumes by 1% on average. Its competing phases and elements may have used any of our builds. Put on one zero, their energies agreed within 0.13 meV per atom in nine of ten, but about one magnetic run in fifty ended in another state."}, "notes": ["A learned potential took the relaxation's first steps, and DFT finished it. No distortion of lower symmetry was looked for, except any that an order of spins or orbitals brings, so the crystal may be unstable against one.", "The values with spin–orbit coupling rest on a further run, with no atom moved. All the others leave it out. In our tests on four compounds of Pb, formation energies lay 0.12 eV per atom below measured enthalpies on average without the coupling, and 0.03 below with it.", "The hull is built from a list of measured and predicted phases of these elements, in the same method. Most of those were relaxed by a learned potential and then loosely by DFT, which in a few left the potential's cell as it was.", "Without spin–orbit coupling, which lowers free atoms of Tl, Pb, Bi and Po, the cohesive energy is too high.", "The formation energy is relative to bcc Na, rhombohedral Bi and F₂ molecules.", "The gap of a halide in r²SCAN is typically 25 to 35% too narrow, by our tests."], "structure": {"cell": {"a": 5.311, "c": 15.367}, "sites": [["Na", "3a", 0, 0, 0], ["Bi", "3b", 0, 0, 0.5], ["F", "18f", 0.0118, 0.3121, 0.5761]], "relaxed_in": "r²SCAN", "before_relaxation": {"source": "a calculated one from the Materials Project", "space_group": "R-3", "cell": {"a": 5.275, "c": 15.29}, "sites": [["Na", "3a", 0, 0, 0], ["Bi", "3b", 0, 0, 0.5], ["F", "18f", 0.0072, 0.3154, 0.5768]]}}, "values": {"formation_energy_eV_per_atom": -2.34, "energy_above_hull_meV_per_atom": 0, "cohesive_energy_eV_per_atom": 3.42, "band_gap_eV": 3.92, "gap_is_direct": false, "least_direct_gap_eV": 3.94, "density_g_per_cm3": 4.59, "volume_Å3_per_atom": 15.64, "magnetic_order": "none", "formation_energy_with_spin_orbit_eV_per_atom": -2.274, "band_gap_with_spin_orbit_eV": 3.94, "least_direct_gap_with_spin_orbit_eV": 3.96, "dimensions_of_bonding": 3, "is_polar": false, "nearest_neighbours_Å": {"Bi–F": 2.0, "Na–F": 2.28}, "neighbours": {"Na": "6 F at 2.28 Å [NaF₆ octahedron, angles 87 to 93°]", "Bi": "6 F at 2.00 Å [BiF₆ octahedron]", "F": "1 Bi at 2.00 Å and 1 Na at 2.28 Å"}, "shortest_distances_of_other_pairs_Å": {"Na–Bi": 4.0}, "lowest_mixture_of_other_formulas": [{"formula": "BiF5", "space_group": "I4/m", "share_of_atoms": 0.5, "formation_energy_eV_per_atom": -1.941, "structure_is_from": "the Materials Project"}, {"formula": "Na3BiF8", "space_group": "C2/c", "share_of_atoms": 0.5, "formation_energy_eV_per_atom": -2.581, "structure_is_by_analogy": true}], "energy_above_that_mixture_meV_per_atom": -79}, "measured": ["Measured at an unlisted temperature: a = 5.468 Å and c = 15.160 Å (Hebecker, Zeitschrift für anorganische und allgemeine Chemie 376, 236, 1970; COD 1527497). The relaxed volume is 4.4% smaller. Only the cell is compared, since that entry's coordinates are uncertain.", "Measured: volume 16.36 Å³/atom (diffraction)."], "notes_on_the_results": {"notes": ["Through its 6 F, Na shares corners with 6 Bi. Through its 6 F, Bi shares corners with 6 Na.", "Another structure of this formula, one built by analogy with a form of KBiF₆, in space group P4_2/mcm, lies 14 meV per atom above the crystal.", "The relaxed crystal is itself among the listed phases, one from the Materials Project, and the Materials Project or the COD lists a sample in its space group.", "No moments survive from a start with parallel spins.", "The band gap is indirect, from the zone-boundary point k = (0, 0.5, 1) to Γ. The least direct gap lies at Γ. Here k is in the reciprocal axes of the conventional cell."]}, "run_times": {"relaxation_and_ground_state": ["The learned potential PET-MAD, first guess at the structure, which DFT may not use (8 atoms): 13 s on 4 vCPUs (AMD EPYC).", "r²SCAN single point, 3 runs (8 atoms): from 4 s (4×4×4 k-mesh) to 9 s (7×7×7 k-mesh) on 4 vCPUs (AMD EPYC), summing to 19 s.", "r²SCAN relaxation (8 atoms, 81 k-points, 8 steps): 10 s on 4 vCPUs (AMD EPYC).", "r²SCAN single point with band energies, 2 runs (8 atoms, 81 k-points): 7 s (bands at 35 k-points) and 8 s (bands at 91 k-points) on 4 vCPUs (AMD EPYC).", "r²SCAN+SOC single point with band energies (8 atoms, 4×4×4 k-mesh, bands at 9 k-points): 8 s on 4 vCPUs (AMD EPYC).", "Together these used 4.3 vCPU-minutes."]}}